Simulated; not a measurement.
{"formula": "Y4ScMg", "space_group": "P4/mmm", "property": "magnetic ordering temperature, exchange couplings and magnons", "method": {"name": "r²SCAN linear response, with a classical Monte Carlo", "program": "The DFT code and UppASD 6.0.2"}, "notes": ["The spins are turned slightly, with all the electrons free to relax, and the energy is mapped on E = −Σ J e·e over pairs of unit vectors, so a positive J favours parallel spins.", "The Curie–Weiss temperature is much rougher than an ordering temperature, and can have the wrong sign where couplings compete.", "A coupling's neighbours are the number of such pairs that an atom of its first site has, on average.", "An element's sites are numbered as they come in the structure.", "The remaining notes are on the crystal's structure and ground state.", "r²SCAN can give a metal moments that are too large, or that the real one lacks, and can choose the wrong order."], "structure": {"cell": {"a": 3.668, "c": 13.536}, "sites": [["Y", "2g", 0, 0, 0.3453], ["Y", "2h", 0.5, 0.5, 0.1666], ["Sc", "1a", 0, 0, 0], ["Mg", "1d", 0.5, 0.5, 0.5]], "relaxed_in": "r²SCAN", "starting_structure": "a calculated one from the Alexandria database"}, "values": {"curie_temperature_K": 390, "mean_field_temperature_K": 586, "curie_weiss_temperature_K": 99, "model_keeps_the_order": true, "magnon_bandwidth_meV": 431, "mean_spins_with_what_they_induce_μB": {"Y1": 0.94, "Sc": 1.54}, "chief_couplings": [{"pair": "Y1–Y1", "distance_Å": 3.67, "neighbours": 4, "spins": "parallel", "J_meV": 11.0}, {"pair": "Y1–Y1", "distance_Å": 4.19, "neighbours": 1, "spins": "parallel", "J_meV": 5.1}, {"pair": "Y1–Y1", "distance_Å": 5.19, "neighbours": 4, "spins": "parallel", "J_meV": -2.9}, {"pair": "Y1–Y1", "distance_Å": 9.35, "neighbours": 1, "spins": "parallel", "J_meV": -3.8}, {"pair": "Sc–Sc", "distance_Å": 3.67, "neighbours": 4, "spins": "parallel", "J_meV": 29.7}, {"pair": "Y1–Sc", "distance_Å": 4.67, "neighbours": 1, "spins": "opposed", "J_meV": -4.4}, {"pair": "Y1–Sc", "distance_Å": 5.94, "neighbours": 4, "spins": "opposed", "J_meV": -3.7}, {"pair": "Y1–Sc", "distance_Å": 6.98, "neighbours": 4, "spins": "opposed", "J_meV": -6.0}]}, "ground_state": {"method": "r²SCAN", "program": "dft", "energy_above_hull_meV_per_atom": 45, "magnetic_order": "ferrimagnetic"}, "notes_on_the_results": {"notes": ["In this calculation it is a metal.", "All of one atom's couplings add up to: Y1 +64.3, Sc +207 meV. In such a sum each counts as positive where it favours this order. The model fades them out between 12 and 24 Å, and each sum is of the faded ones, though the chief couplings are given whole. In the model, parallel spins lie 54 meV per spin above this order, with the structure held.", "In the model this order is stable against every small turn, so no spiral, canting or other order lies lower.", "Pairs with the small moments of Y1 carry 78% of the couplings. Such moments change their size as they turn, which the model leaves out, so the temperatures are rough. Couplings that oppose this order cancel 32% of those that favour it. The Monte Carlo's figure is sensitive to errors in that share. In a ferrimagnet the Curie–Weiss temperature describes only the susceptibility far above the transition, and says little about the transition itself.", "The magnons are from linear spin-wave theory without anisotropy, and the long waves' energy doesn't go as the square of their wavevector, so no stiffness is given for them. The higher magnons would be broadened by the electrons' spin flips.", "The response is on a k-mesh of 648 points, with a smearing of 0.1 eV.", "A metal's distant couplings converge slowly. In our test on 142 metals of up to 16 atoms, by the force theorem, a k-mesh 1.5 times as fine, with the couplings faded out by 36 Å, changed the mean-field temperature by a median 1%. It changed those stiffnesses and magnon speeds that we would give as values by a median 3%, and one in ten by over 14%, and it reversed the order's stability against small turns in 9 of the metals."]}, "run_times": {"this_property": ["r²SCAN single point (6 atoms, 98 k-points, spin-polarised, light settings): 12 s on 4 vCPUs (AMD EPYC).", "r²SCAN single point with exchange couplings (6 atoms, 648 k-points, spin-polarised): 23 min on 16 vCPUs (Intel Xeon).", "UppASD, classical Heisenberg Monte Carlo temperature scan with the model's ground state and spin waves (3 spins and 1,479 couplings per cell, supercells of some thousands of spins): 11 min on 2 vCPUs (AMD EPYC).", "Together these used 6.4 vCPU-hours."]}}